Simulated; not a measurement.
{"formula": "InSbS", "space_group": "C2/m", "property": "phonon spectrum", "method": {"name": "harmonic phonons by finite displacements in r²SCAN+rVV10", "program": "The DFT code for the forces and phonopy 4.13 for the interpolation, with our own scripts for the force constants and sums", "known_error": "In our tests of r²SCAN on insulators without moments, the highest optical frequency at Γ, without any longitudinal shift, was typically 1.3% from the measured one (91 crystals) and the entropy at 298 K 1.2% (62), with nine in ten within about 6 and 4%, but one soft polar mode was 30% too low."}, "notes": ["The force constants are from frozen waves at 14 distinct wavevectors, on a superlattice that is at least 15 Å across.", "The LO–TO splitting is from Born charges and ε∞ found by perturbation theory with r²SCAN.", "The optical frequencies at Γ are without the shift of the longitudinal modes.", "The sums over the modes are given whether or not the crystal survives to each temperature, and leave out anharmonicity and thermal expansion.", "An instability between the calculated wavevectors could be missed, as could a weak one to a uniform strain.", "The Debye temperature is that of a Debye spectrum with the same mean frequency, and can lie far from the usual one, which rests on the sound waves.", "The dispersion's lines are in the reciprocal axes of the conventional cell, and run from Γ up to the wave that doubles the primitive cell. A point with * is interpolated, which is least sure for the lowest branches, and can make a real mode imaginary. At ζ = 0 the longitudinal modes have their shift for that direction.", "Wavevectors q are in the reciprocal axes of the conventional cell.", "The values leave out spin–orbit coupling.", "The remaining notes are on the crystal's structure and ground state.", "Without spin–orbit coupling, a narrow gap in r²SCAN+rVV10 of a compound of Sb, Te, Hg or Tl can be too wide as well as too narrow."], "caution": "The crystal's structure or ground state is in some doubt; see the notes after the results.", "structure": {"cell": {"a": 12.235, "b": 3.984, "c": 7.87, "beta": 112.81}, "sites": [["In", "4i", 0.176, 0, 0.1063], ["Sb", "4i", 0.1584, 0, 0.448], ["S", "4i", 0.3891, 0, 0.1122]], "relaxed_in": "r²SCAN+rVV10", "starting_structure": "a calculated one from the Alexandria database"}, "values": {"has_imaginary_modes": false, "highest_frequency_cm-1": 296, "optical_frequencies_at_gamma_cm-1": [49, 51, 75, 81, 97, 155, 160, 174, 188, 217, 234, 240, 257, 266, 280], "highest_longitudinal_frequency_at_gamma_cm-1": 286, "frequencies_at_zone_boundary_cm-1": {"q = (1, 0, 0)": [20, 21, 42, 42, 54, 66, 81, 95, 155, 161, 179, 186, 233, 234, 235, 257, 274, 285], "q = (0, 0, 1/2)": [25, 29, 36, 40, 52, 60, 79, 92, 154, 166, 173, 189, 231, 234, 236, 256, 281, 287], "q = (1, 0, 1/2)": [26, 33, 36, 45, 53, 66, 80, 91, 155, 167, 175, 184, 226, 235, 256, 267, 278, 279], "q = (1/2, 1/2, 1/2)": [46, 53, 58, 60, 68, 74, 112, 113, 161, 161, 180, 181, 214, 224, 252, 260, 292, 292], "q = (1/2, 1/2, 0)": [49, 50, 67, 68, 71, 72, 102, 104, 162, 162, 182, 182, 215, 225, 255, 260, 292, 294]}, "dispersion_cm-1": {"(ζ, 0, 0)": {"ζ = 0": [0, 0, 0, 49, 51, 75, 81, 97, 155, 160, 174, 188, 226, 234, 240, 257, 279, 280], "ζ = 1/4*": [8, 9, 17, 48, 51, 74, 81, 96, 155, 160, 175, 187, 226, 234, 239, 257, 278, 282], "ζ = 1/2": [14, 16, 31, 46, 51, 71, 81, 96, 155, 161, 177, 187, 228, 235, 238, 257, 276, 283], "ζ = 3/4*": [18, 20, 40, 43, 53, 68, 81, 95, 155, 161, 179, 186, 231, 235, 237, 257, 274, 284], "ζ = 1": [20, 21, 42, 42, 54, 66, 81, 95, 155, 161, 179, 186, 233, 234, 235, 257, 274, 285]}, "(0, ζ, 0)": {"ζ = 0": [0, 0, 0, 49, 51, 75, 81, 97, 155, 160, 174, 188, 217, 240, 257, 266, 275, 280], "ζ = 1/4*": [25, 41, 50, 59, 75, 77, 92, 100, 158, 165, 166, 185, 216, 228, 251, 272, 283, 288], "ζ = 1/2": [46, 53, 64, 69, 70, 75, 101, 104, 161, 162, 182, 182, 214, 225, 254, 260, 292, 294], "ζ = 3/4*": [36, 43, 51, 62, 71, 76, 90, 102, 158, 165, 166, 185, 220, 235, 252, 265, 281, 286], "ζ = 1": [20, 21, 42, 42, 54, 66, 81, 95, 155, 161, 179, 186, 233, 234, 235, 257, 274, 285]}, "(0, 0, ζ)": {"ζ = 0": [0, 0, 0, 49, 51, 75, 81, 97, 155, 160, 174, 188, 230, 234, 240, 257, 280, 286], "ζ = 1/8*": [7, 11, 17, 48, 50, 74, 81, 96, 155, 162, 174, 187, 230, 234, 239, 257, 281, 286], "ζ = 1/4*": [14, 22, 30, 46, 47, 69, 80, 94, 155, 164, 174, 187, 230, 235, 237, 256, 281, 287], "ζ = 3/8*": [20, 31, 33, 43, 49, 63, 80, 93, 154, 166, 173, 188, 231, 235, 236, 256, 281, 287], "ζ = 1/2": [25, 29, 36, 40, 52, 60, 79, 92, 154, 166, 173, 189, 231, 234, 236, 256, 281, 287]}}, "density_of_states": {"bin_width_cm-1": 20, "percent_of_modes": [1, 7, 13, 13, 6, 5, 0, 4, 13, 6, 3, 8, 7, 7, 8]}, "mean_frequency_cm-1": 151, "mean_frequency_by_element_cm-1": {"In": 116, "Sb": 111, "S": 227}, "debye_temperature_of_the_mean_frequency_K": 291, "widest_gap_cm-1": 41, "branch_groups": [{"branches": 8, "range_cm-1": [0, 113], "kinetic_energy_percent": {"In": 52, "Sb": 38}}, {"branches": 4, "range_cm-1": [154, 189], "kinetic_energy_percent": {"Sb": 71, "In": 19}}, {"branches": 6, "range_cm-1": [214, 296], "kinetic_energy_percent": {"S": 81, "In": 18}}], "zero_point_energy_meV_per_atom": 28.2, "vibrational_free_energy_meV_per_atom": {"50 K": 27, "100 K": 21, "200 K": -4, "298 K": -39, "600 K": -190, "1000 K": -450}, "vibrational_entropy_J_per_K_mol_atoms": {"50 K": 7.1, "100 K": 16.2, "200 K": 29.9, "298 K": 39.0, "600 K": 55.9, "1000 K": 68.5}, "isochoric_heat_capacity_J_per_K_mol_atoms": {"50 K": 9.7, "100 K": 16.7, "200 K": 22.1, "298 K": 23.6, "600 K": 24.6, "1000 K": 24.8}, "isochoric_specific_heat_at_298_K_J_per_g_K": 0.263, "mean_on_site_force_constant_N_per_m": {"In": 130, "Sb": 114, "S": 107}, "rms_displacement_along_one_axis_at_298_K_Å": {"In": 0.133, "Sb": 0.138, "S": 0.132}, "rms_displacement_along_one_axis_at_0_K_Å": {"In": 0.044, "Sb": 0.044, "S": 0.056}, "rms_displacement_by_axis_at_298_K_Å": {"In": {"a": 0.148, "b": 0.121, "c": 0.123}, "Sb": {"a": 0.152, "b": 0.126, "c": 0.124}, "S": {"a": 0.143, "b": 0.117, "c": 0.141}}}, "ground_state": {"method": "r²SCAN+rVV10", "program": "dft", "energy_above_hull_meV_per_atom": 57, "magnetic_order": "none"}, "notes_on_the_results": {"notes": ["The zone's boundary is listed only where a wave doubles the cell. The softest mode there has 46% of its kinetic energy on Sb, 43% on In and 11% on S, and moves the atoms mostly along c.", "The remaining notes are on the crystal's structure and ground state.", "The crystal lies 57 meV per atom above another structure of this formula, one from our own calculations in space group Pnma."]}, "run_times": {"this_property": ["r²SCAN+rVV10 single point, 13 runs (6 atoms, 192 k-points): 15 to 30 s each on 4 vCPUs (AMD EPYC), summing to 5.8 min.", "r²SCAN+rVV10 single point, 94 runs: from 10 s (12 atoms, 96 k-points) to 37 s (24 atoms, 48 k-points) on 16 vCPUs (AMD EPYC), summing to 36 min.", "r²SCAN DFPT permittivity and Born charges with their ground state (6 atoms, 108 k-points, further k-points of its own for the field's response): 33 s on 16 vCPUs (AMD EPYC).", "phonopy, phonon spectrum and thermal properties from given force constants (6 atoms): 2 s on 4 vCPUs (AMD EPYC).", "phonopy, phonon density of states from given force constants (6 atoms): 2 s on 4 vCPUs (AMD EPYC).", "phonopy, phonon dispersion from given force constants (6 atoms): 2 s on 4 vCPUs (AMD EPYC).", "Together these used 10 vCPU-hours."]}}